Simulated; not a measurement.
{"formula": "SrCaF4", "space_group": "I4_1/amd", "property": "lattice thermal conductivity", "of": {"temperature_K": 300}, "method": {"name": "the phonons' Boltzmann equation with three-phonon, four-phonon and isotope scattering, and wave-like tunnelling between branches, on forces from r²SCAN", "program": "The DFT code, phono3py 4.13 and FourPhonon 1.3, with our own scripts for the force constants", "known_error": "In our test of r²SCAN near 300 K on 44 crystals that are bonded in three dimensions, it lay typically 13% above single crystals' measured values and 50% above polycrystals', and one in ten was off by a factor of 2."}, "notes": ["Sr and Ca are ordered here on sites with like surroundings, over which a real sample may mix them at random. The conductivity is the ordered model's. Scattering by disorder is left out, so the disordered alloy's may be several times lower, above all where it mixes unlike masses.", "The conductivity is a mean over directions, for the perfect lattice as it is at 0 K, whether or not that survives to this temperature.", "The force constants were fitted to the forces in 76 randomly displaced supercells, with Born charges found by perturbation theory with r²SCAN.", "The strongest bonds set the cubic forces' share, which says little of a loosely held atom.", "The carriers' medians are weighted by the heat that each mode carries, and that of the free path needn't be the product of the other two. These medians follow whichever modes still carry the heat, so more scattering can raise them.", "Branches are counted from the lowest at each wavevector.", "The phonons' mesh has 810 wavevectors, and a listed mode's share of the heat is that of all its equivalent wavevectors together. The modes nearest Γ also stand for the longer waves that the mesh misses, so their shares, and those of the lowest frequencies, depend on the mesh.", "Tunnelling between branches is in the conductivity, and is left out of the shares of the heat and of the medians.", "Wavevectors q are in the reciprocal axes of the conventional cell.", "The remaining notes are on the crystal's structure and ground state.", "The gap of a halide in r²SCAN is typically 25 to 35% too narrow, by our tests."], "structure": {"origin_choice": 2, "cell": {"a": 5.629, "c": 11.193}, "sites": [["Sr", "4a", 0, 0.75, 0.125], ["Ca", "4b", 0, 0.25, 0.375], ["F", "16f", 0.2638, 0, 0]], "relaxed_in": "r²SCAN", "starting_structure": "a calculated one from the Alexandria database"}, "values": {"conductivity_W_per_m_K": 4.8, "conductivity_by_axis_W_per_m_K": {"a": 4.7, "b": 4.7, "c": 4.9}, "isotopically_pure_conductivity_W_per_m_K": 4.8, "conductivity_in_100_nm_grains_W_per_m_K": 3.7, "conductivity_by_axis_within_one_100_nm_grain_W_per_m_K": {"a": 3.6, "b": 3.6, "c": 3.8}, "frequency_below_which_heat_is_carried_in_100_nm_grains_cm-1": {"50%": 87, "90%": 247}, "percent_of_heat_by_the_lowest_three_branches_in_100_nm_grains": 62, "lattice_thermal_diffusivity_mm2_per_s": 1.9, "isochoric_heat_capacity_MJ_per_m3_K": 2.5, "heat_carriers": {"median_free_path_nm": 19, "median_speed_km_per_s": 2.9, "median_lifetime_ps": 5.5, "percent_of_heat_capacity_that_carries_half_the_heat": 1.1}, "frequency_below_which_heat_is_carried_cm-1": {"50%": 72, "90%": 228}, "percent_of_heat_by_frequency_cm-1": {"0 to 50": 32, "50 to 100": 35, "100 to 150": 10, "150 to 200": 7, "200 to 250": 8, "250 to 300": 5, "over 300": 2}, "percent_of_heat_by_branch": {"1": 16, "2": 29, "3": 26, "4": 2, "5": 2, "6": 2, "7 to 36": 23}, "modes_that_carry_the_most_heat": [{"branch": 3, "at": "q = (1/9, 0, 0)", "equivalent_wavevectors": 4, "frequency_cm-1": 40, "speed_km_per_s": 6.1, "lifetime_ps": 32, "percent_of_heat": 6.4}, {"branch": 2, "at": "q = (1/9, 0, 1/5)", "equivalent_wavevectors": 8, "frequency_cm-1": 31, "speed_km_per_s": 3.4, "lifetime_ps": 52, "percent_of_heat": 5.3}, {"branch": 3, "at": "q = (1/9, 0, 1/5)", "equivalent_wavevectors": 8, "frequency_cm-1": 51, "speed_km_per_s": 5.6, "lifetime_ps": 12, "percent_of_heat": 3.2}, {"branch": 3, "at": "q = (0, 0, 1/5)", "equivalent_wavevectors": 2, "frequency_cm-1": 36, "speed_km_per_s": 6.0, "lifetime_ps": 34, "percent_of_heat": 2.8}, {"branch": 2, "at": "q = (1/9, 1/9, 0)", "equivalent_wavevectors": 4, "frequency_cm-1": 32, "speed_km_per_s": 3.4, "lifetime_ps": 46, "percent_of_heat": 2.4}, {"branch": 2, "at": "q = (1/9, 1/9, 1/5)", "equivalent_wavevectors": 8, "frequency_cm-1": 37, "speed_km_per_s": 3.2, "lifetime_ps": 25, "percent_of_heat": 2.0}, {"branch": 1, "at": "q = (1/9, 1/9, 1/5)", "equivalent_wavevectors": 8, "frequency_cm-1": 36, "speed_km_per_s": 3.2, "lifetime_ps": 20, "percent_of_heat": 1.6}, {"branch": 3, "at": "q = (1/9, 1/9, 1/5)", "equivalent_wavevectors": 8, "frequency_cm-1": 62, "speed_km_per_s": 5.5, "lifetime_ps": 6.2, "percent_of_heat": 1.5}], "heat_capacity_weighted_anharmonic_linewidth_percent_of_frequency": 3.0, "cubic_forces_at_classical_thermal_displacements_percent_of_harmonic": 20, "four_phonon_percent_of_heat_carrying_phonons_scattering": 9, "tunnelling_percent_of_conductivity": 12}, "measured": ["Measured on SrCaF4 (alloy, Fm-3m): thermal conductivity 3.38 W/(m K) (295 K)."], "ground_state": {"method": "r²SCAN", "program": "dft", "energy_above_hull_meV_per_atom": 14, "magnetic_order": "none"}, "notes_on_the_results": {"notes": ["The conductivity would be 9% higher without four-phonon scattering, and unchanged in the relaxation-time approximation.", "Our own correction for the longest sound waves, which phono3py's mesh samples poorly, gives 10% of the conductivity.", "The grains' walls are taken to scatter every phonon. The conductivity in grains includes 0.58 W/(m K) of tunnelling, which was calculated again with the walls' scattering added to the modes' widths. The values by axis within one grain include tunnelling.", "Tunnelling isn't calculated again for the mean values without four-phonon scattering and with one isotope of each element, but is held at 0.58 W/(m K).", "By the fitted force constants, the lowest optical mode at Γ is 120 cm⁻¹, with 100% of its kinetic energy on F; and the lowest mode of the waves that double the cell, at the zone-boundary point q = (0, 0, 1), is 83 cm⁻¹, moving the atoms mostly perpendicular to c, with 52% of its kinetic energy on Sr, 37% on F and 12% on Ca. A mode can be low because its atoms are heavy, so these shares needn't show which atom is held most loosely.", "A separate calculation of its harmonic spectrum, by frozen waves, found no imaginary mode at its own wavevectors."]}, "run_times": {"this_property": ["Drawing of randomly displaced supercells: 1 s on 4 vCPUs (Intel Xeon).", "r²SCAN single point, 36 runs: from 6 s (60 atoms, 6 k-points) to 11 s (60 atoms, 9 k-points) on 16 vCPUs, summing to 5.0 min.", "r²SCAN single point, 44 runs: from 9 s (36 atoms, 4 k-points) to 23 s (48 atoms, 6 k-points) on 4 vCPUs (Intel Xeon), summing to 13 min.", "r²SCAN DFPT permittivity and Born charges with their ground state (12 atoms, 75 k-points, further k-points of its own for the field's response): 8 s on 16 vCPUs (Intel Xeon).", "phono3py and FourPhonon, phonon Boltzmann transport with three-phonon scattering and randomly sampled four-phonon processes, after a fit of force constants to given forces (12 atoms, 810 three-phonon q-points): 3.0 min on 16 vCPUs (Intel Xeon).", "Together these used 3.0 vCPU-hours."]}}